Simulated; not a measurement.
{"formula": "Ag3VO4", "space_group": "P-43n", "property": "band gap", "method": {"name": "HSE06, without phonons or spin–orbit coupling, but for the values that name the coupling", "program": "dft", "known_error": "In our tests on 25 oxides of early transition metals to which it gave 2 to 4 eV, HSE06 missed the measured gap, mostly an edge of absorption, by 0.4 eV on average, and was usually too wide."}, "caution": "The crystal's structure or ground state is in some doubt; see the notes after the results.", "values": {"band_gap_eV": 2.09, "gap_type": "indirect", "valence_top_at": "M", "conduction_bottom_at": "Γ", "least_direct_gap_eV": 2.3, "least_direct_gap_at": "Γ", "band_gap_with_spin_orbit_eV": 2.08}, "structure": {"cell": {"a": 6.101}, "sites": [["Ag", "6c", 0.25, 0.5, 0], ["V", "2a", 0, 0, 0], ["O", "8e", 0.1638, 0.1638, 0.1638]], "relaxed_in": "r²SCAN", "starting_structure": "a calculated one from the Open Quantum Materials Database"}, "ground_state": {"method": "r²SCAN", "program": "dft", "energy_above_hull_meV_per_atom": 33, "band_gap_eV": 1.06, "magnetic_order": "none"}, "notes_on_the_results": {"notes": ["The gap with spin–orbit coupling is HSE06's, less the 0.01 eV that the coupling takes from the gap in r²SCAN on this structure.", "The remaining notes are on the crystal's structure and ground state.", "The crystal lies 33 meV per atom above another structure of this formula, a measured one (COD 4001677) in space group C2/c."]}, "run_times": {"this_property": ["HSE06 single point with band energies (16 atoms, 5×5×5 k-mesh, bands at 2 k-points): 62 s on 16 vCPUs (Intel Xeon).", "r²SCAN+SOC single point with band energies (16 atoms, 54 k-points, with a search for the band edges over many further k-points): 31 s on 16 vCPUs (Intel Xeon).", "Together these used 25 vCPU-minutes.", "Of these, the runs added for a study of the band edges with spin–orbit coupling (methods run: r²SCAN+SOC) used 8.3 vCPU-minutes.", "A calculation may also rest on runs that weren't added for it."]}}